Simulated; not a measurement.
{"formula": "Sr3ZnPtO6", "space_group": "R-3c", "property": "vacancy", "of": {"defect": "Sr vacancy", "charge": 0}, "method": {"name": "r²SCAN supercell, relaxed in a fixed cell", "program": "dft", "known_error": "In 25 pure metals the vacancy's energy was 0.3 eV from the measured one on average and up to 1.1 eV off, and five vacancies other than O's in compounds with a gap were 0.2 to 1.1 eV too low; no alloy or metallic compound was checked, and of magnetic compounds only two oxides, whose O vacancies were 0.3 and 0.9 eV too high."}, "notes": ["It is in a supercell of 88 atoms that repeats every 11.2 Å.", "In the compound the chemical potential of Sr is at most its element's, and wherever it is lower, the vacancy costs less by as much.", "Only the neutral defect was calculated, though in a crystal with a gap a charged one may cost less.", "The values leave out spin–orbit coupling.", "The remaining notes are on the crystal's structure and ground state.", "In our tests on compounds of Rh, Ir, Pd, Pt or Au with oxygen or a halogen, the gap in r²SCAN was typically 30 to 50% narrower than HSE06's, which may itself be too wide."], "caution": "Some of these results are doubtful; see the notes after them.", "structure": {"cell": {"a": 9.602, "c": 11.245}, "sites": [["Sr", "18e", 0.3644, 0, 0.25], ["Zn", "6a", 0, 0, 0.25], ["Pt", "6b", 0, 0, 0], ["O", "36f", 0.0202, 0.1727, 0.3861]], "relaxed_in": "r²SCAN", "starting_structure": "a measured one from the Crystallography Open Database"}, "values": {"formation_energy_with_its_atom_put_in_its_element_eV": 7.7, "the_same_with_no_atom_moved_eV": 8.81, "element_as": "fcc Sr (space group Fm-3m, ferromagnetic in r²SCAN, unlike the real metal; the moments lower that metal by about 8 meV per Sr atom)", "change_of_net_moment_muB": 0.0}, "ground_state": {"method": "r²SCAN", "program": "dft", "energy_above_hull_meV_per_atom": 0, "magnetic_order": "none"}, "notes_on_the_results": {"notes": ["Relaxing moves the nearest atoms: 8 O by 0.06 to 0.16 Å outwards.", "The crystal's gap in r²SCAN is 3.09 eV, and the vacancy leaves 2.0 holes in the valence band or near it. Electrons or holes crowd the band of so small a cell, and an estimate of that, 0.12 eV, has been taken off the energy. Even so, the vacancy's energy can lie 0.5 eV from a lone one's.", "Many real oxides, nitrides and halides trap a hole on one or two anions beside a cation's vacancy, and a functional without exact exchange tends to spread it. So such a vacancy's empty levels may lie much deeper in the gap, and nothing here shows that it is a shallow acceptor.", "One Zn lies 6.6 Å away, about as far as the supercell reaches, yet its bond to one O, which is 5.0 Å from the defect, goes from 2.22 to 2.34 Å. So the distortion may be that of the defect and its copies together, and a lone one's may differ. A learned potential (PET-OMat) gave DFT its first guess, and found no other low minimum by pushing the atoms around this vacancy. Four further starting structures for DFT had a new bond between two of the vacancy's anions. Those gave no clearly lower form. Also relaxed: the same site from a starting structure with bonded anions, 2.21 eV higher (its largest move is O's 1.28 Å and its shortest new contact is O–O at 1.46 Å); the same site from a starting structure with bonded anions, 2.43 eV higher (its largest move is O's 1.39 Å and its shortest new contact is O–O at 1.46 Å); the same site from a starting structure with bonded anions, 2.48 eV higher (its largest move is O's 1.26 Å and its shortest new contact is O–O at 1.45 Å)."]}, "run_times": {"this_property": ["The learned potential PET-OMat, relaxations of a supercell with a vacancy (87 atoms, 1 defect position): 56 s on 16 vCPUs (AMD EPYC).", "r²SCAN relaxation in a fixed cell, 6 runs (4 k-points): from 24 s (88 atoms, 5 steps) to 47 s (87 atoms, 10 steps) on 16 vCPUs (AMD EPYC), summing to 3.6 min.", "r²SCAN single point, 13 runs: from 18 s (87 atoms, 4 k-points) to 65 s (88 atoms, 3×3×3 k-mesh) on 16 vCPUs (AMD EPYC), summing to 7.4 min.", "r²SCAN single point, 2 runs (22 atoms): 8 s (16 k-points) and 13 s (108 k-points) on 4 vCPUs (AMD EPYC).", "Together these used 3.2 vCPU-hours.", "Its runs, timed or not, include those on the perfect crystal, but not any shared ones behind its element's energy."]}}